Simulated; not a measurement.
{"formula": "CoPt15Zn4", "space_group": "P4/mmm", "property": "magnetic ground state among collinear orders", "method": {"name": "r²SCAN", "program": "dft", "known_error": "On metals of V to Ni other than oxides and halides in our tests, it told rightly whether a magnet has a net moment or is an antiferromagnet in 82 of 96, made strong magnets' net moments 14% too large on average, and gave moments to 13 of 22 that have no magnetic order. Its competing phases and elements may have used any of our builds. Put on one zero, their energies agreed within 0.13 meV per atom in nine of ten, but about one magnetic run in fifty ended in another state."}, "notes": ["The moments are spins alone, and a site's is that within a sphere whose radius is about 0.4 of its atom's shortest bond.", "The values with spin–orbit coupling rest on a further run, with no atom moved and the spins started along c. All the others leave it out.", "r²SCAN puts the magnetic metals Cr, Fe and Co too low in energy beside many of their compounds, so one that has been made can seem unstable, most of all where that element is among its competing phases.", "Plain r²SCAN's moments in the antiferromagnetic metals that we tested were about right where the measured ones are large, but 1 to 2 μB too high where those are about 2 μB or less. Plain r²SCAN also gives moments, small or large, to many metals that have no magnetic order."], "caution": "Some of these results are doubtful; see the notes after them.", "values": {"magnetic_order": "antiferromagnetic", "kind_of_order_is_decided_in_this_method": true, "net_moment_μB_per_formula_unit": 0.0, "site_moments_μB": {"Co": [2.34, -2.34]}, "with_spin_orbit": {"sizes_of_spin_moments_μB": {"Co": 2.32}}, "without_it_on_the_same_k_points": {"sizes_of_spin_moments_μB": {"Co": 2.34}}, "list_of_orders": [{"order": "the ground state's order (spins opposed in all of the Co–Co pairs at 3.88 Å and all at 19.51 Å)", "energy_meV_per_magnetic_atom": -26}, {"order": "spins opposed in all of the Co–Co pairs at 3.88 Å and none at 19.51 Å", "energy_meV_per_magnetic_atom": -15.5}, {"order": "spins opposed in none of the Co–Co pairs at 3.88 Å and all at 19.51 Å", "energy_meV_per_magnetic_atom": -2.4}, {"order": "spins opposed in half of the Co–Co pairs at 3.88 Å and none at 19.51 Å", "energy_meV_per_magnetic_atom": -0.9}, {"order": "parallel spins", "energy_meV_per_magnetic_atom": 0}]}, "structure": {"cell": {"a": 3.886, "c": 19.477}, "sites": [["Co", "1a", 0, 0, 0], ["Pt", "1c", 0.5, 0.5, 0], ["Pt", "2e", 0, 0.5, 0.5], ["Pt", "2h", 0.5, 0.5, 0.1987], ["Pt", "2h", 0.5, 0.5, 0.3995], ["Pt", "4i", 0, 0.5, 0.0983], ["Pt", "4i", 0, 0.5, 0.2993], ["Zn", "2g", 0, 0, 0.2], ["Zn", "2g", 0, 0, 0.3997]], "relaxed_in": "r²SCAN", "starting_structure": "a calculated one from the Alexandria database"}, "ground_state": {"method": "r²SCAN", "program": "dft", "energy_above_hull_meV_per_atom": 1}, "notes_on_the_results": {"notes": ["By their coarse meshes of k-points, the list's energies can be several meV off.", "Spins are opposed in all of the Co–Co pairs at 3.89 Å and in none at 5.49 Å. The spins form alternating (111) layers, 2.7 Å apart.", "This is the lowest state found from seven collinear starts. The list's distances and energies, per Co, are from rougher runs with fewer k-points, on the structure relaxed from parallel spins. With the two compared states relaxed and with the full k-points, this state lies 5.3 meV per Co below parallel spins. The list leaves out further states, from +10.8 up.", "The list's differences are far larger than the final runs', so its states probably have other fillings of the orbitals, and those differences aren't couplings of the spins."]}}